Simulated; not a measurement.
{"formula": "Zr2CBi", "space_group": "R-3m", "property": "relaxed structure and formation energy", "method": {"name": "r²SCAN", "program": "our DFT code", "known_error": "On compounds other than oxides and halides in our tests, it missed measured formation enthalpies by 0.06 eV per atom and volumes by 1.6% on average. Its competing phases and elements may have used any of our builds. Put on one zero, their energies agreed within 0.13 meV per atom in nine of ten, but about one magnetic run in fifty ended in another state."}, "notes": ["A learned potential took the relaxation's first steps, and DFT finished it. No distortion of lower symmetry was looked for, except any that an order of spins or orbitals brings, so the crystal may be unstable against one.", "The values with spin–orbit coupling rest on a further run, with no atom moved. All the others leave it out. In our tests on six compounds, our DFT code and VASP differed by 0.01 eV per atom on average in the coupling's effect on the formation energy.", "The hull is built from a list of measured and predicted phases of these elements, in the same method. Most of those were relaxed by a learned potential and then loosely by DFT, which in a few left the potential's cell as it was.", "In our tests the cohesive energies of 22 transition metals missed by 0.4 eV per atom on average, and a compound carries its elements' errors in proportion.", "Without spin–orbit coupling, which lowers free atoms of Tl, Pb, Bi and Po, the cohesive energy is too high.", "The states at the Fermi level are averaged over about 0.1 eV.", "The formation energy is relative to ω-Zr (lower in r²SCAN than its usual form), graphite and rhombohedral Bi."], "structure": {"cell": {"a": 3.481, "c": 21.78}, "sites": [["Zr", "6c", 0, 0, 0.2794], ["C", "3a", 0, 0, 0], ["Bi", "3b", 0, 0, 0.5]], "relaxed_in": "r²SCAN", "before_relaxation": {"source": "a calculated one from the Alexandria database", "space_group": "R-3m", "cell": {"a": 3.484, "c": 22.068}, "sites": [["Zr", "6c", 0, 0, 0.2798], ["C", "3a", 0, 0, 0], ["Bi", "3b", 0, 0, 0.5]]}}, "values": {"formation_energy_eV_per_atom": -0.714, "energy_above_hull_meV_per_atom": 48, "cohesive_energy_eV_per_atom": 6.03, "band_gap_eV": 0.0, "states_at_fermi_level_per_eV_per_atom": 0.49, "unenhanced_sommerfeld_coefficient_mJ_per_K2_per_mol_of_atoms": 1.16, "density_g_per_cm3": 8.8, "volume_Å3_per_atom": 19.04, "magnetic_order": "none", "formation_energy_with_spin_orbit_eV_per_atom": -0.699, "band_gap_with_spin_orbit_eV": 0.0, "states_at_fermi_level_with_spin_orbit_per_eV_per_atom": 0.48, "dimensions_of_bonding": 3, "is_polar": false, "nearest_neighbours_Å": {"Zr–C": 2.33, "Zr–Bi": 3.17}, "neighbours": {"Zr": "3 C at 2.33 Å, 9 Zr (3 at 3.09 and 6 at 3.48 Å) and 3 Bi at 3.17 Å", "C": "6 Zr at 2.33 Å [CZr₆ octahedron, angles 83 to 97°]", "Bi": "6 Zr at 3.17 Å and 6 Bi at 3.48 Å [cuboctahedron]"}, "lowest_mixture_of_other_formulas": [{"formula": "Zr3C2Bi", "space_group": "P6_3/mmc", "share_of_atoms": 0.75, "formation_energy_eV_per_atom": -0.856, "structure_is_from": "OQMD"}, {"formula": "ZrBi", "space_group": "Cmcm", "share_of_atoms": 0.25, "formation_energy_eV_per_atom": -0.477, "structure_is_from": "the Materials Project"}], "energy_above_that_mixture_meV_per_atom": 48}, "notes_on_the_results": {"notes": ["Through its 3 C, Zr shares edges with 3 Zr, and corners with 9 Zr (Zr–C–Zr 97 to 180°). That count leaves out Bi.", "Another structure of this formula, one from Alexandria in space group P6_3/mmc, lies 46 meV per atom below the crystal. That structure has a formation energy of −0.760 eV per atom and 18.8 Å³ per atom, and is listed with 8 atoms in its primitive cell. On its own mesh of k-points, that structure's gap is zero in r²SCAN.", "No lower state came from starting with parallel spins."]}, "run_times": {"relaxation_and_ground_state": ["The learned potential PET-MAD, first guess at the structure, which DFT may not use (4 atoms): 12 s on 4 vCPUs (Intel Xeon).", "Our DFT code, r²SCAN single point, 4 runs (4 atoms): from 8 s (400 k-points, spin-polarised, light settings) to 9 s (400 k-points, light settings) on 4 vCPUs (Intel Xeon), summing to 35 s.", "Our DFT code, r²SCAN relaxation (4 atoms, 578 k-points, 5 steps): 13 s on 4 vCPUs (Intel Xeon).", "Our DFT code, r²SCAN relaxation (4 atoms, 3,200 k-points, 5 steps): 11 s on 16 vCPUs (AMD EPYC).", "Our DFT code, r²SCAN single point with band energies (4 atoms, 722 k-points, bands at 267 k-points): 15 s on 4 vCPUs (Intel Xeon).", "Our DFT code, r²SCAN single point with density of states (4 atoms, 2,646 k-points): 20 s on 4 vCPUs (Intel Xeon).", "Our DFT code, r²SCAN+SOC single point with density of states (4 atoms, 2,646 k-points): 27 s on 16 vCPUs (Intel Xeon).", "Together these used 16 vCPU-minutes."]}}